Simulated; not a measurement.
{"formula": "MgZn3Se4", "space_group": "P-43m", "property": "a dopant's or impurity's charge states, levels and formation energy", "of": {"defect": "Nb on Zn's site"}, "series": ["Guests on Zn's site in MgZn3Se4 (P-43m)", "Nb on Zn's site in different crystals"], "results": {"r²SCAN": {"method": {"name": "r²SCAN supercell at one k-point, searched from several starting structures in PBEsol, corrected for its size, and set against HSE06's band edges, with the energies of the states that are stable or nearly so from a larger supercell of 96 atoms", "program": "VASP 6.6.1 for the supercells and the alignment of the band edges, and our DFT code for the host's permittivities, gap in HSE06 and competing phases, with our own scripts for the search, the relaxations and the size correction", "known_error": "As it's run here, against 33 measured levels of 4d and 5d metals on a site (21 in Si or Ge), this method was 0.18 eV off on average, or 14% of the gap (35% at worst), and mostly too high, where guessing mid-gap is 26% off. Any that it didn't find in the gap (5) count as at its edge. That passed our mark. The tests of the method as it's run here weren't blind: the calculation, and our rules for which values count, were refined after results on those cases had been seen, though nothing was fitted to them. Formation energies were checked only for 8 interstitial 3d metals in Si, and were 0.43 eV (16%) from measured ones on average, and mostly too low.", "formation_energies": "They are VASP's, all shifted by under 0.01 eV, which is our DFT code's difference from it on single points at a charge of +1, each with its own elements. That is because VASP's PAW files here are lighter."}, "values": {"host_band_gap_in_HSE06_eV": 2.64, "stable_charges": [3, 2, 1, 0], "transition_levels": [{"charges": "+3/+2", "above_valence_band_eV": 0.21, "below_conduction_band_eV": 2.43}, {"charges": "+2/+1", "above_valence_band_eV": 0.72, "below_conduction_band_eV": 1.92}, {"charges": "+1/0", "above_valence_band_eV": 2.36, "below_conduction_band_eV": 0.27}], "formation_energy_with_fermi_level_at_valence_band_top_eV": {"+3": -0.64, "+2": -0.43, "+1": 0.29, "0": 2.65, "-1": 5.73, "-2": 8.75}, "formation_energy_with_fermi_level_in_mid_gap_eV": 1.61, "growth_for_these_energies": {"favours_the_defect": "most", "chemical_potentials_from_elements_at_0_K_eV": {"Nb": -0.35, "Zn": -0.17}, "in_equilibrium_with": ["the phases into which the crystal would decompose, in its place", "solid NbZn₂ from the Materials Project", "solid ZnSe from the Materials Project", "solid Nb₃Se₄ from the Materials Project"]}, "unpaired_electrons": {"+3": 0, "+2": 1, "+1": 2, "0": 3}}, "bader_charges": {"method": "Bader's partition of r²SCAN's density in our DFT code, on VASP's structures and spins, in units of e. They are usually much smaller than formal charges.", "by_the_cell's_charge": {"+3": {"guest": 1.8, "atom_that_it_replaces": 0.84, "nearest_neighbours": [{"element": "Se", "count": 4, "mean_charge": -0.92, "in_the_perfect_crystal": -1.04}]}, "+2": {"guest": 1.66, "atom_that_it_replaces": 0.84, "nearest_neighbours": [{"element": "Se", "count": 4, "mean_charge": -0.99, "in_the_perfect_crystal": -1.04}]}, "+1": {"guest": 1.47, "atom_that_it_replaces": 0.84, "nearest_neighbours": [{"element": "Se", "count": 4, "mean_charge": -1.07, "in_the_perfect_crystal": -1.04}]}, "0": {"guest": 1.19, "atom_that_it_replaces": 0.84, "nearest_neighbours": [{"element": "Se", "count": 4, "mean_charge": -1.12, "in_the_perfect_crystal": -1.04}]}}}, "second_code": {"method": "Our DFT code repeated the stable states in r²SCAN as single points on VASP's structures and spins, with its own PAW files and its own energies of the elements. It then searched each for a lower electronic state, with the spin free and the atoms held. The structures, the band edges, any change in a larger supercell and any hydrogen-like estimate are taken from the first calculation, so those aren't checked.", "levels_above_valence_band": {"(+3/+2)": {"VASP_eV": 0.21, "dft_eV": 0.21, "difference_as_percent_of_the_gap": 0.2}, "(+2/+1)": {"VASP_eV": 0.72, "dft_eV": 0.72, "difference_as_percent_of_the_gap": 0.3}, "(+1/0)": {"VASP_eV": 2.36, "dft_eV": 2.36, "difference_as_percent_of_the_gap": 0.0}}, "formation_energy_from_the_elements_in_mid_gap": {"VASP_eV": 1.42, "dft_eV": 1.43, "difference_as_percent": 0.1}, "search_by_charge": {"+3": "It found no state more than 0.05 eV lower.", "+2": "It found no state more than 0.05 eV lower.", "+1": "It found no state more than 0.05 eV lower.", "0": "It found no state more than 0.05 eV lower."}}, "g0w0": {"method": "Our DFT code ran G₀W₀ from r²SCAN, without spin–orbit coupling, on the host's own cell, with a k-mesh of 3×3×3, and on the defect's closed shells, with the supercell's 48 sites and one k-point. A closed shell's quasiparticle gives the level with the atoms held, and our own code corrects that for the cell's size, taking its charge as a point. VASP's energy of the relaxation that follows is added where an electron leaves, and subtracted where one arrives. A level that takes several electrons at once is the mean of its steps. These levels weren't converged in the cell's size or checked against measurements, and a d or f level can depend strongly on the functional from which G₀W₀ starts.", "host's_gap_eV": 3.07, "levels": {"(+3/+2)": {"r²SCAN's_level_as_percent_of_HSE06's_gap": 8, "G₀W₀'s_level_above_its_valence_band_eV": 0.49, "as_percent_of_its_gap": 16, "steps": [{"from_charge": 3, "to_charge": 2, "G₀W₀'s_level_with_the_atoms_held_eV": 0.75, "r²SCAN's_relaxation_energy_eV": 0.28, "change_in_a_larger_supercell_eV": 0.03}]}}}}, "HSE06": {"method": {"name": "HSE06 supercell at one k-point, with the atoms relaxed from where r²SCAN left them after a search in PBEsol, and corrected for its size, with r²SCAN's changes of energy in a larger supercell of 96 atoms", "program": "Our DFT code, after the semilocal runs in VASP 6.6.1, with our own scripts for the search, the relaxations and the size correction", "known_error": "As it's run here, against 33 measured levels of 4d and 5d metals on a site (21 in Si or Ge), this method was 0.12 eV off on average, or 10% of the gap (32% at worst), and mostly too high, where guessing mid-gap is 26% off. Any that it didn't find in the gap (6) count as at its edge. That passed our mark. The tests of the method as it's run here weren't blind: the calculation, and our rules for which values count, were refined after results on those cases had been seen, though nothing was fitted to them."}, "values": {"host_band_gap_eV": 2.64, "stable_charges": [3, 2, 1, 0], "transition_levels": [{"charges": "+3/+2", "above_valence_band_eV": 0.07, "below_conduction_band_eV": 2.57}, {"charges": "+2/+1", "above_valence_band_eV": 0.63, "below_conduction_band_eV": 2.01}, {"charges": "+1/0", "above_valence_band_eV": 2.32, "below_conduction_band_eV": 0.32}], "capture_of_a_carrier": {"charge_before": 2, "captures": "electron", "zero_phonon_line_eV": 2.01, "relaxation_energy_eV": 0.34, "mean_phonon_energy_meV": 27, "huang_rhys_factor": 12.5, "classical_barrier_to_nonradiative_capture_eV": 2.04, "emission_peak_if_radiative_eV": 1.67, "emission_width_at_300_K_eV": 0.33}}}, "DD-RSH-CAM": {"method": {"name": "DD-RSH-CAM supercell at one k-point, with the atoms relaxed from where r²SCAN left them after a search in PBEsol, and corrected for its size, with r²SCAN's changes of energy in a larger supercell of 96 atoms", "program": "Our DFT code, after the semilocal runs in VASP 6.6.1, with our own scripts for the search, the relaxations and the size correction", "known_error": "As it's run here, against 31 measured levels of 4d and 5d metals on a site (21 in Si or Ge), this method was 0.17 eV off on average, or 13% of the gap (32% at worst), and mostly too high, where guessing mid-gap is 25% off. Any that it didn't find in the gap (6) count as at its edge. That passed our mark. It gave no value for 2 more. The tests of the method as it's run here weren't blind: the calculation, and our rules for which values count, were refined after results on those cases had been seen, though nothing was fitted to them."}, "values": {"host_band_gap_eV": 3.37, "stable_charges": [3, 2, 1, 0], "transition_levels": [{"charges": "+3/+2", "above_valence_band_eV": 0.24, "below_conduction_band_eV": 3.13}, {"charges": "+2/+1", "above_valence_band_eV": 0.8, "below_conduction_band_eV": 2.57}, {"charges": "+1/0", "above_valence_band_eV": 2.68, "below_conduction_band_eV": 0.69}], "capture_of_a_carrier": {"charge_before": 2, "captures": "electron", "zero_phonon_line_eV": 2.57, "relaxation_energy_eV": 0.35, "mean_phonon_energy_meV": 28, "huang_rhys_factor": 12.6, "classical_barrier_to_nonradiative_capture_eV": 3.49, "emission_peak_if_radiative_eV": 2.22, "emission_width_at_300_K_eV": 0.33}}}}, "formation_energy_from_the_elements_in_mid_gap": {"about": "The guest comes from its element at 0 K, and any atom that it replaces returns to its own, so no compound limits their chemical potentials. The Fermi level is in the middle of HSE06's gap, and each method has its own lowest charge there. The elements have r²SCAN's structures and magnetic orders in each method, but for weak moments and moves worth under 0.05 eV, and any change that r²SCAN found in a larger supercell is added in each. Unless it's noted otherwise, the r²SCAN and rev-vdW-DF2 values are VASP's, shifted by our DFT code's difference from it on single points in r²SCAN. The HSE06 value comes from the same code and supercells as its levels, with no dispersion forces. The rev-vdW-DF2 value comes from single points in VASP on r²SCAN's structures and spins, at each charge within 0.5 eV of the lowest in r²SCAN. HSE06's and rev-vdW-DF2's formation energies haven't been checked against measurements. HSE06's value rests on elemental Nb, and a hybrid is poorly suited to a metal with partly filled d bands.", "r²SCAN": {"program": "VASP, shifted towards our DFT code", "charge": 1, "energy_eV": 1.43}, "HSE06": {"program": "our DFT code", "charge": 1, "energy_eV": 1.42, "by_charge_with_fermi_level_at_valence_band_top_eV": {"+3": -0.6, "+2": -0.53, "+1": 0.1, "0": 2.41}}, "rev-vdW-DF2": {"program": "VASP, shifted towards our DFT code", "charge": 1, "energy_eV": 1.93}, "agreement": {"on_the_sign": "they agree", "spread_eV": 0.51, "spread_as_percent_of_the_mean_size": 32}}, "explaining_quantities": {"about": "These are for the first supercell, and the charges that came out stable, except those whose energy is only an estimate. Each functional relaxes from the last one's structure, and stops once it's predicted to gain under 8 meV more (16 in r²SCAN, after its first step), so distances may be a few hundredths of an Å off its own minimum, or still the last one's. One k-point can split bonds that should be equal, by as much as 6% for a soft centre in a narrow gap, and so a splitting of that size doesn't show a real distortion. A guest's move off its site may be false too. Orbitals are Kohn–Sham ones at the supercell's one k-point, which misses the band edges, and count from that functional's own valence-band top with no correction for the cell's charge, so they aren't transition levels. The nearest atoms needn't all be bonded.", "host_band_edges_on_r²SCAN's_structure_with_the_mean_potentials_aligned": {"r²SCAN": {"valence_band_top_eV": 0.0, "conduction_band_bottom_eV": 2.12}, "HSE06": {"valence_band_top_eV": -0.35, "conduction_band_bottom_eV": 2.29}}, "host_static_permittivity_in_r²SCAN_principal_values": [8.8, 8.8, 8.8], "r²SCAN": {"moments_and_shares": "within VASP's atomic spheres", "nearest_atoms_of_the_replaced_atom_Å": {"Se": [2.46, 2.46, 2.47, 2.47]}, "by_charge": {"+3": {"nearest_atoms_Å": {"Se": [2.43, 2.43, 2.43, 2.43]}, "guest_off_its_site_Å": 0.02, "largest_move_of_a_host_atom_Å": 0.23, "the_cell's_moment_μB": 0, "highest_filled_orbital": {"eV": -0.55, "percent_on_the_guest": 0}, "lowest_empty_orbital": {"eV": 0.84, "percent_on_the_guest": 69}}, "+2": {"nearest_atoms_Å": {"Se": [2.49, 2.49, 2.5, 2.5]}, "guest_off_its_site_Å": 0.02, "largest_move_of_a_host_atom_Å": 0.16, "the_cell's_moment_μB": 1, "moment_on_the_guest_μB": 0.76, "highest_filled_orbital": {"eV": 0.35, "percent_on_the_guest": 65}, "lowest_empty_orbital": {"eV": 0.93, "percent_on_the_guest": 74}}, "+1": {"nearest_atoms_Å": {"Se": [2.56, 2.56, 2.57, 2.57]}, "guest_off_its_site_Å": 0.01, "largest_move_of_a_host_atom_Å": 0.11, "the_cell's_moment_μB": 2, "moment_on_the_guest_μB": 1.45, "highest_filled_orbital": {"eV": 0.75, "percent_on_the_guest": 75}, "lowest_empty_orbital": {"eV": 2.21, "percent_on_the_guest": 70}}, "0": {"nearest_atoms_Å": {"Se": [2.63, 2.63, 2.63, 2.63]}, "guest_off_its_site_Å": 0.03, "largest_move_of_a_host_atom_Å": 0.2, "the_cell's_moment_μB": 3, "moment_on_the_guest_μB": 1.96, "highest_filled_orbital": {"eV": 2.15, "percent_on_the_guest": 73}, "lowest_empty_orbital": {"eV": 2.73, "percent_on_the_guest": 70}}}}, "HSE06": {"moments_and_shares": "Hirshfeld's and Voronoi's, in our DFT code", "nearest_atoms_of_the_replaced_atom_Å": {"Se": [2.46, 2.46, 2.47, 2.47]}, "by_charge": {"+3": {"nearest_atoms_Å": {"Se": [2.41, 2.42, 2.42, 2.42]}, "guest_off_its_site_Å": 0.02, "largest_move_of_a_host_atom_Å": 0.24, "the_cell's_moment_μB": 0, "highest_filled_orbital": {"eV": -0.58, "percent_on_the_guest": 0}, "lowest_empty_orbital": {"eV": 1.44, "percent_on_the_guest": 56}}, "+2": {"nearest_atoms_Å": {"Se": [2.47, 2.47, 2.48, 2.48]}, "guest_off_its_site_Å": 0.02, "largest_move_of_a_host_atom_Å": 0.16, "the_cell's_moment_μB": 1, "moment_on_the_guest_μB": 0.83, "highest_filled_orbital": {"eV": 0.2, "percent_on_the_guest": 49}, "lowest_empty_orbital": {"eV": 1.64, "percent_on_the_guest": 61}}, "+1": {"nearest_atoms_Å": {"Se": [2.54, 2.54, 2.55, 2.55]}, "guest_off_its_site_Å": 0.01, "largest_move_of_a_host_atom_Å": 0.08, "the_cell's_moment_μB": 2, "moment_on_the_guest_μB": 1.63, "highest_filled_orbital": {"eV": 0.61, "percent_on_the_guest": 58}, "lowest_empty_orbital": {"eV": 2.9, "percent_on_the_guest": 53}}, "0": {"nearest_atoms_Å": {"Se": [2.6, 2.6, 2.61, 2.61]}, "guest_off_its_site_Å": 0.06, "largest_move_of_a_host_atom_Å": 0.19, "the_cell's_moment_μB": 3, "moment_on_the_guest_μB": 2.31, "highest_filled_orbital": {"eV": 2.13, "percent_on_the_guest": 59}, "lowest_empty_orbital": {"eV": 3.42, "percent_on_the_guest": 49}}}}, "DD-RSH-CAM": {"moments_and_shares": "Hirshfeld's and Voronoi's, in our DFT code", "nearest_atoms_of_the_replaced_atom_Å": {"Se": [2.47, 2.47, 2.47, 2.47]}, "by_charge": {"+3": {"nearest_atoms_Å": {"Se": [2.41, 2.41, 2.41, 2.41]}, "guest_off_its_site_Å": 0.02, "largest_move_of_a_host_atom_Å": 0.23, "the_cell's_moment_μB": 0, "highest_filled_orbital": {"eV": -0.58, "percent_on_the_guest": 0}, "lowest_empty_orbital": {"eV": 2.0, "percent_on_the_guest": 56}}, "+2": {"nearest_atoms_Å": {"Se": [2.47, 2.47, 2.48, 2.48]}, "guest_off_its_site_Å": 0.01, "largest_move_of_a_host_atom_Å": 0.15, "the_cell's_moment_μB": 1, "moment_on_the_guest_μB": 0.85, "highest_filled_orbital": {"eV": 0.05, "percent_on_the_guest": 43}, "lowest_empty_orbital": {"eV": 2.19, "percent_on_the_guest": 61}}, "+1": {"nearest_atoms_Å": {"Se": [2.54, 2.54, 2.54, 2.54]}, "guest_off_its_site_Å": 0.01, "largest_move_of_a_host_atom_Å": 0.08, "the_cell's_moment_μB": 2, "moment_on_the_guest_μB": 1.65, "highest_filled_orbital": {"eV": 0.42, "percent_on_the_guest": 54}, "lowest_empty_orbital": {"eV": 3.56, "percent_on_the_guest": 52}}, "0": {"nearest_atoms_Å": {"Se": [2.6, 2.6, 2.6, 2.6]}, "guest_off_its_site_Å": 0.09, "largest_move_of_a_host_atom_Å": 0.2, "the_cell's_moment_μB": 3, "moment_on_the_guest_μB": 2.34, "highest_filled_orbital": {"eV": 2.16, "percent_on_the_guest": 58}, "lowest_empty_orbital": {"eV": 4.12, "percent_on_the_guest": 47}}}}}, "structure": {"host": {"relaxed_in": "r²SCAN", "relaxed_by": "our DFT code", "cell": {"a": 5.738}, "sites": [["Mg", "1a", 0, 0, 0], ["Zn", "3c", 0, 0.5, 0.5], ["Se", "4e", 0.2562, 0.2562, 0.2562]], "starting_structure": "an ordered model of a disordered alloy, made by putting other elements into a structure from the Materials Project or the Crystallography Open Database and relaxing it with the learned potential PET-OMat"}, "defect_in_r²SCAN": {"supercell_vectors_Å": [[-5.738, -5.738, 5.738], [-5.738, 5.738, 5.738], [-5.738, 0.0, -11.475]], "the_16_nearest_atoms_from_the_guest_by_charge_Å": {"+3": [["Se", -1.46, 1.36, -1.38], ["Se", 1.47, 1.36, 1.36], ["Se", -1.46, -1.38, 1.36], ["Se", 1.46, -1.37, -1.37], ["Mg", 0.09, -2.92, 2.91], ["Mg", -0.03, 2.91, 2.93], ["Mg", -0.08, -2.91, -2.92], ["Mg", 0.04, 2.9, -2.94], ["Zn", -2.98, 0.12, 2.97], ["Zn", -3.0, 2.97, 0.1], ["Zn", -2.97, -3.0, -0.16], ["Zn", 3.01, 2.97, -0.12], ["Zn", 2.98, -3.0, 0.15], ["Zn", 2.99, 0.12, -2.99], ["Zn", 3.0, -0.14, 2.99], ["Zn", -2.99, -0.14, -3.02]], "+2": [["Se", 1.53, 1.38, 1.39], ["Se", -1.54, 1.38, -1.39], ["Se", -1.53, -1.41, 1.39], ["Se", 1.53, -1.41, -1.39], ["Mg", 0.05, -2.9, 2.89], ["Mg", -0.01, 2.88, 2.91], ["Mg", 0.02, 2.88, -2.91], ["Mg", -0.05, -2.9, -2.89], ["Zn", -2.96, 2.93, 0.07], ["Zn", 2.96, 2.93, -0.08], ["Zn", -2.95, 0.06, 2.94], ["Zn", 2.94, -2.96, 0.09], ["Zn", 2.95, 0.07, -2.95], ["Zn", 2.95, -0.11, 2.96], ["Zn", -2.94, -2.97, -0.1], ["Zn", -2.95, -0.11, -2.97]], "+1": [["Se", 1.54, 1.44, 1.45], ["Se", -1.54, 1.44, -1.46], ["Se", 1.54, -1.46, -1.45], ["Se", -1.54, -1.47, 1.45], ["Mg", 0.04, -2.91, 2.89], ["Mg", 0.0, 2.9, 2.9], ["Mg", -0.03, -2.9, -2.9], ["Mg", 0.01, 2.9, -2.91], ["Zn", -2.93, 2.9, 0.03], ["Zn", -2.92, 0.03, 2.91], ["Zn", 2.93, 2.9, -0.04], ["Zn", 2.92, 0.03, -2.92], ["Zn", 2.94, -0.05, 2.92], ["Zn", -2.93, -2.93, -0.05], ["Zn", -2.94, -0.05, -2.93], ["Zn", 2.93, -2.93, 0.04]], "0": [["Se", 1.65, -1.43, -1.47], ["Se", 1.63, 1.48, 1.45], ["Se", -1.63, 1.48, -1.44], ["Se", -1.65, -1.43, 1.48], ["Mg", -0.01, -2.81, -2.84], ["Mg", 0.01, -2.81, 2.84], ["Mg", -0.03, 2.88, -2.84], ["Mg", 0.02, 2.88, 2.84], ["Zn", -2.96, -2.89, 0.0], ["Zn", 2.96, -2.89, 0.01], ["Zn", -2.96, 0.01, -2.89], ["Zn", 2.96, 0.01, 2.9], ["Zn", 2.97, 0.04, -2.9], ["Zn", -2.97, 0.04, 2.91], ["Zn", 2.95, 2.93, -0.01], ["Zn", -2.95, 2.94, 0.02]]}}}, "notes": {"on all the methods": ["Charges from +3 to −3 were calculated, in a supercell of 48 atoms whose images lie 9.9 Å apart. There, at one mean-value k-point, away from Γ, VASP relaxed 68 defect structures with PBEsol, and then, with r²SCAN, the best at each charge that the defect held. A relaxation stops, often at its first step in the second functional, once it is predicted to gain under 4 meV more in the first or 8 meV in the second (16 after its first step), and that gain is counted. One that runs out of steps may have up to 50 meV left. The size correction (after Kumagai and Oba) uses a static permittivity of 8.8. Of the structures in PBEsol, 28 began from random distortions, at charges of +3, +2, +1, 0 and −1. Where PBEsol left other forms near the best there, the lowest few were relaxed in r²SCAN too. Last, ten in PBEsol began from the best structure of a nearby charge. That stage found no clearly lower state that is counted. Since the first supercell's size can decide between close structures, one more of them, at a charge of 0, was relaxed in r²SCAN in a larger one too. No clearly lower state came of that.", "Only the nearest neighbours are listed, so longer bonds may be left out.", "Every value leaves out spin–orbit coupling, which in r²SCAN narrows the host's gap by 0.12 eV (6%).", "The host was relaxed with its symmetry kept. On a coarser k-mesh that both codes took, VASP's gap with the supercell's PAW files differs from our DFT code's in HSE06 by −0.017 eV (−0.7%), and in DD-RSH-CAM by −0.040 eV (−1.2%).", "DD-RSH-CAM's share of exact exchange comes from the electronic permittivity in r²SCAN, and wasn't made self-consistent. Fitted to the screening in the random-phase approximation on r²SCAN's bands, its inverse range is 1.21 Å⁻¹.", "The search can still miss a lower structure. In 91 settled defects of a random sample, twelve further random starting structures at each charge that they held lowered the least energy at some Fermi level by over 0.1 eV in 11, in r²SCAN's first supercell. The median of those falls was 0.4 eV (17% of the gap), and the largest 1.9 eV. Counting unstable charges too, 27 of 424 states fell by over 0.1 eV. This record's values include no such further random structures.", "To scale any error here, 0.1 eV is 3.8% of this crystal's gap in HSE06. The tests and other runs of ours that the methods' notes cite mostly used earlier builds of the programs."], "on r²SCAN": ["Aligned by the mean electrostatic potential, HSE06's valence-band top lies 0.35 eV below r²SCAN's, and its conduction-band bottom 0.17 eV above r²SCAN's, whose gap is 2.12 eV with the supercell's settings. Unless it is said below, a deep level stays put while those edges move, so its depth changes by that edge's shift.", "With r²SCAN, VASP also relaxed the states that are stable or nearly so in a larger supercell, of 96 atoms whose images lie 14.1 Å apart, and corrected them likewise. That changed their energies by −0.09 eV at +3, −0.07 eV at +2, −0.05 eV at +1 and −0.07 eV at 0. The results include those changes, while the structures and the relaxation that follows a capture are the first cell's. Any other charge takes the change of the nearest one that was repeated. Counting from the valence-band top, the first cell alone gave (+3/+2) at 0.18 eV; (+2/+1) at 0.70 eV; (+1/0) at 2.38 eV.", "No negative state was found to be stable in the gap (though the crossing (0/−1) lies only 0.44 eV inside the conduction band).", "At a charge of +3, it has 4 Se at 2.43 Å, where Zn had 4 Se at 2.46 Å. At a charge of +2, with one unpaired electron and 87% of the atoms' spin on one Nb, it has 4 Se at 2.49 Å, where Zn had 4 Se at 2.46 Å. At a charge of +1, with two unpaired electrons and 92% of the atoms' spin on one Nb, it has 4 Se at 2.57 Å, where Zn had 4 Se at 2.46 Å. At a charge of 0, with three unpaired electrons and 91% of the atoms' spin on one Nb, it has 4 Se at 2.63 Å, where Zn had 4 Se at 2.46 Å.", "These energies put the crystal 14 meV per atom above its competing phases of other formulas, which is within the functional's error, so it is taken as level with them, which narrows the chemical potentials' range or fixes them.", "Of that relaxation, 0.09 eV is the correction for the cell's size, mostly for the ions' polarisation beyond it. The motion and its forces are only those within the cell. By the forces that set off that motion, the phonons' mean energy is 27 meV, and so the Huang–Rhys factor is 11. That makes the band 0.21 eV wide at half its height in the cold, and 0.30 eV at 300 K. The two states' parabolas cross 2.3 eV up, which is the classical barrier to capture without light. Any error in HSE06's gap passes into these energies. Stiff modes rule the phonons' mean energy, so the Huang–Rhys factor is a lower bound. This isn't the light of a transition within Nb's own d or f shells, which wasn't calculated. In our tests of an earlier version of this method in GaN, emission peaks were 0.15 to 0.9 eV too low, or 4 to 26% of its gap.", "Where Nb has a partly filled d or f shell, its levels are less sure, since r²SCAN misplaces such a shell. That near the valence-band top, and at so high a charge, (+3/+2) may not lie in the gap at all, given the error of the correction for the cell's size.", "With the Fermi level at the valence-band top, the formation energy is 12.23 eV at a charge of −3. By these runs that charge is never stable, and in a larger cell the defect may not keep it.", "With the Fermi level less than 0.21 eV above the valence-band top its energy is below zero, so it would form until it had pushed the Fermi level back.", "The size correction reaches 2.2 eV in the first supercell, so the energy at a charge of +3 is less sure. The level (+3/+2) lies inside r²SCAN's own valence band, and would leave the gap if it moved with that edge to HSE06's. HSE06 often makes so wide a gap too narrow, by a few tenths of an eV or, in the widest, by over 2 eV, so levels may lie further from one edge or both than is given, and one just inside the true gap may be missed. The edges' error also passes into the formation energies of charged states, and of those with a shallow or localised carrier.", "The chemical potentials rest on energies at 0 K in r²SCAN, by our DFT code, of the elements, the host and any competing phases, each relaxed within its symmetry and searched for lower magnetic states in small cells. Those phases were picked from lists of known and predicted crystals by earlier calculations and learned potentials' estimates, so one may have been missed. Unmeasured cells that seem to be only the host with a little of the guest weren't counted."], "on HSE06": ["Our DFT code then relaxed the perfect cell and seven of the defect's structures in HSE06, on the same lattice. The perfect cell's atoms hardly moved. The valence-band top and the gap of 2.64 eV are HSE06's by our DFT code for the crystal's own cell, whose atoms were relaxed likewise, but on a k-mesh and with its symmetry kept. That hardly changed the gap.", "At each structure's end our DFT code searched for a lower electronic state, with the net spin free. The atoms were held in that search, so it can miss a state that is lower only once they have moved. For the states that count it found none more than 0.03 eV lower.", "With r²SCAN, VASP also relaxed the states that are stable or nearly so in a larger supercell, of 96 atoms whose images lie 14.1 Å apart, and corrected them likewise. That changed their energies by −0.09 eV at +3, −0.07 eV at +2, −0.05 eV at +1 and −0.07 eV at 0. HSE06 wasn't run in that cell, and its energies at those charges are given the same changes. Any other charge takes the change of the nearest one that was repeated.", "As the Fermi level rises through the gap, the defect's charge goes from +3 to +2, then +1, then 0. (+3/+2) lies 0.07 eV above the valence-band top and 2.57 eV below the conduction-band bottom. (+2/+1) lies 0.63 eV above the valence-band top and 2.01 eV below the conduction-band bottom. (+1/0) lies 2.32 eV above the valence-band top and 0.32 eV below the conduction-band bottom. No negative state was found to be stable in the gap (though the crossing (0/−1) lies only 0.48 eV inside the conduction band).", "Counting from the valence-band top, the study from r²SCAN's energies, in the same gap, has (+3/+2) at 0.21 eV; (+2/+1) at 0.72 eV; (+1/0) at 2.36 eV.", "At a charge of +3, it has 4 Se at 2.42 Å, where Zn had 4 Se at 2.46 Å. At a charge of +2, with one unpaired electron and 83% of the atoms' spin on one Nb, it has 4 Se at 2.48 Å, where Zn had 4 Se at 2.46 Å. At a charge of +1, with two unpaired electrons and 81% of the atoms' spin on one Nb, it has 4 Se at 2.54 Å, where Zn had 4 Se at 2.46 Å. At a charge of 0, with three unpaired electrons and 77% of the atoms' spin on one Nb, it has 4 Se at 2.60 Å, where Zn had 4 Se at 2.46 Å.", "The defect's own relaxation in HSE06 gained 0.01 eV at +3, 0.02 eV at +2, 0.02 eV at +1, 0.02 eV at 0, 0.02 eV at −1, 0.02 eV at −2 and 0.01 eV at −3.", "At a charge of +2 the defect can capture an electron from the conduction-band bottom, which frees 2.01 eV. The atoms then move, by 2.3 amu^½ Å in mass-weighted distance, and give 0.34 eV to phonons, so the emission peaks at 1.67 eV. Of that relaxation, 0.09 eV is the correction for the cell's size, mostly for the ions' polarisation beyond it. The motion and its forces are only those within the cell. By the forces that set off that motion, the phonons' mean energy is 27 meV, and so the Huang–Rhys factor is 12. That makes the band 0.23 eV wide at half its height in the cold, and 0.33 eV at 300 K. The two states' parabolas cross 2.0 eV up, which is the classical barrier to capture without light. Any error in HSE06's gap passes into these energies. Stiff modes rule the phonons' mean energy, so the Huang–Rhys factor is a lower bound. This isn't the light of a transition within Nb's own d or f shells, which wasn't calculated. This hybrid's light, as it's calculated here, wasn't checked against measurement.", "Where Nb has a partly filled d or f shell, its levels are less sure, since its starting structures and spins come from semilocal functionals, and a hybrid too can misplace such a shell. That near the valence-band top, and at so high a charge, (+3/+2) may not lie in the gap at all, given the error of the correction for the cell's size.", "HSE06 often makes so wide a gap too narrow, by a few tenths of an eV or, in the widest, by over 2 eV, so levels may lie further from one edge or both than is given, and one just inside the true gap may be missed."], "on DD-RSH-CAM": ["Our DFT code then relaxed the perfect cell and eight of the defect's structures in DD-RSH-CAM, on the same lattice. The perfect cell's atoms moved by up to 0.02 Å, which gained 0.03 eV, and the defect's structures were given the same moves beforehand. The valence-band top and the gap of 3.37 eV are DD-RSH-CAM's by our DFT code for the crystal's own cell, whose atoms were relaxed likewise, but on a k-mesh and with its symmetry kept. That widened the gap by 0.01 eV. DD-RSH-CAM's share of exact exchange falls from 100% at short range to 17% at long range, which is the inverse of the crystal's electronic permittivity, and is half way between at 0.4 Å.", "At each structure's end our DFT code searched for a lower electronic state, with the net spin free. The atoms were held in that search, so it can miss a state that is lower only once they have moved. For the states that count it found none more than 0.03 eV lower.", "With r²SCAN, VASP also relaxed the states that are stable or nearly so in a larger supercell, of 96 atoms whose images lie 14.1 Å apart, and corrected them likewise. That changed their energies by −0.09 eV at +3, −0.07 eV at +2, −0.05 eV at +1 and −0.07 eV at 0. DD-RSH-CAM wasn't run in that cell, and its energies at those charges are given the same changes. Any other charge takes the change of the nearest one that was repeated.", "As the Fermi level rises through the gap, the defect's charge goes from +3 to +2, then +1, then 0. (+3/+2) lies 0.24 eV above the valence-band top and 3.13 eV below the conduction-band bottom. (+2/+1) lies 0.80 eV above the valence-band top and 2.57 eV below the conduction-band bottom. (+1/0) lies 2.68 eV above the valence-band top and 0.69 eV below the conduction-band bottom. No negative state was found to be stable in the gap (though the crossing (0/−1) lies only 0.19 eV inside the conduction band).", "Counting from the valence-band top, the study from r²SCAN's energies, in HSE06's gap of 2.6 eV, has (+3/+2) at 0.21 eV; (+2/+1) at 0.72 eV; (+1/0) at 2.36 eV.", "At a charge of +3, it has 4 Se at 2.41 Å, where Zn had 4 Se at 2.47 Å. At a charge of +2, with one unpaired electron and 85% of the atoms' spin on one Nb, it has 4 Se at 2.47 Å, where Zn had 4 Se at 2.47 Å. At a charge of +1, with two unpaired electrons and 83% of the atoms' spin on one Nb, it has 4 Se at 2.54 Å, where Zn had 4 Se at 2.47 Å. At a charge of 0, with three unpaired electrons and 78% of the atoms' spin on one Nb, it has 4 Se at 2.60 Å, where Zn had 4 Se at 2.47 Å.", "The defect's own relaxation in DD-RSH-CAM gained 0.03 eV at +3, 0.03 eV at +2, 0.03 eV at +1, 0.04 eV at 0, 0.03 eV at −1, 0.05 eV at −2 and 0.04 eV at −3.", "At a charge of +2 the defect can capture an electron from the conduction-band bottom, which frees 2.57 eV. The atoms then move, by 2.3 amu^½ Å in mass-weighted distance, and give 0.35 eV to phonons, so the emission peaks at 2.22 eV. Of that relaxation, 0.10 eV is the correction for the cell's size, mostly for the ions' polarisation beyond it. The motion and its forces are only those within the cell. By the forces that set off that motion, the phonons' mean energy is 28 meV, and so the Huang–Rhys factor is 13. That makes the band 0.23 eV wide at half its height in the cold, and 0.33 eV at 300 K. The two states' parabolas cross 3.5 eV up, which is the classical barrier to capture without light. Any error in DD-RSH-CAM's gap passes into these energies. Stiff modes rule the phonons' mean energy, so the Huang–Rhys factor is a lower bound. This isn't the light of a transition within Nb's own d or f shells, which wasn't calculated. This hybrid's light, as it's calculated here, wasn't checked against measurement.", "Where Nb has a partly filled d or f shell, its levels are less sure, since its starting structures and spins come from semilocal functionals, and a hybrid too can misplace such a shell. That near the valence-band top, and at so high a charge, (+3/+2) may not lie in the gap at all, given the error of the correction for the cell's size."]}, "run_times": ["HSE06 single point, with a search for lower states, in our DFT code, 2 runs (48 atoms): 113 to 474 s each on 8 vCPUs (AMD EPYC, Intel Xeon).", "HSE06 relaxation, with a search for lower states, in our DFT code, 8 runs (48 atoms): 54 to 1,109 s each on 8 vCPUs (AMD EPYC, Intel Xeon).", "HSE06 band edges of the host in our DFT code (8 atoms): 8 s on 16 vCPUs (AMD EPYC).", "HSE06 relaxation of the host's own cell in our DFT code (8 atoms): 14 s on 8 vCPUs (AMD EPYC).", "HSE06 band edges of the host in our DFT code (8 atoms): 13 s on 8 vCPUs (AMD EPYC).", "DD-RSH-CAM single point, with a search for lower states, in our DFT code, 2 runs (48 atoms): 151 to 670 s each on 8 vCPUs (AMD EPYC, Intel Xeon).", "DD-RSH-CAM relaxation, with a search for lower states, in our DFT code, 9 runs (48 atoms): 108 to 1,111 s each on 8 vCPUs (AMD EPYC, Intel Xeon).", "DD-RSH-CAM band edges of the host in our DFT code (8 atoms): 13 s on 16 vCPUs (AMD EPYC).", "DD-RSH-CAM relaxation of the host's own cell in our DFT code (8 atoms): 32 s on 8 vCPUs (Intel Xeon).", "DD-RSH-CAM band edges of the host in our DFT code (8 atoms): 18 s on 8 vCPUs (Intel Xeon).", "HSE06 single point of a reference in our DFT code, 2 runs (1 to 2 atoms): 15 to 20 s each on 8 vCPUs (AMD EPYC).", "r²SCAN single point, with a search for lower states, in our DFT code, 5 runs (48 atoms): 40 to 312 s each on 8 vCPUs (AMD EPYC, Intel Xeon).", "r²SCAN single point of a reference in our DFT code, 2 runs (1 to 2 atoms): 4 to 13 s each on 8 vCPUs (AMD EPYC, Intel Xeon).", "G₀W₀ of the host in our DFT code (8 atoms): 21 s on 16 vCPUs (Intel Xeon).", "G₀W₀ of a doped supercell in our DFT code (48 atoms): 43 s on 16 vCPUs (AMD EPYC)."]}